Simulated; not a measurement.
{"film": "amorphous In–Ga–Zn oxide (In:Ga:Zn = 1:1:2)", "defect": "one added H", "method": "Plane-wave PAW DFT in VASP 6.6.1, with the potentials In_d, Ga_d_GW, Zn, O and H, at 450 eV, in a periodic amorphous cell of about 72 metal atoms, made self-consistent at the one k-point (¼, ¼, ¼). Each run begins with a rough one in PBEsol, which in a charged cell gives a BRMIX warning, as it starts from neutral atoms. Every run is a single point at a structure that r²SCAN relaxed in our DFT code, in a cell that a learned potential had quenched. A defect's structure is a minimum from a search about one site. It needn't be the lowest there, nor its charge the stable one. The cell has one defect for about 100 O, and a uniform background cancels any charge. Its O are matched to the perfect film's by the least movement, which also names any vacant site, and a distance from the defect is from the nearest of that site and its H. r²SCAN and LAK are meta-GGAs, and HSE06 is a screened hybrid. A shift is a core electron's binding energy, as XPS sees it, less its element's mean in the perfect cell. An initial-state shift has no hole, and is that of the depth of r²SCAN's 1s level, for the metals too. A shift with the hole comes from the cost in total energy of taking an electron from one atom's O 1s, In 3d, Ga 2p or Zn 2p shell and out of the cell, while the valence electrons relax, without spin, and the atoms and the other core electrons are held. That cost less the 1s level's depth is set against its mean over eight O, or two atoms of that metal, drawn at random from the perfect cell, and the difference is added to the initial-state shift. A defect's cell is aligned with the perfect one on the levels of the half of the atoms that lie furthest from the defect. The atoms described are any hydroxyl's O, the nearest metal to any H on metal and, where electrons are trapped, the nearby metal or pair of metals whose spheres gain most s electrons in r²SCAN. Beside an H, those must also match the metals that hold the electrons in our DFT code. If that leaves no O or no metal, the most changed one is added, which is that within 4 Å whose 1s level the defect moves most, up or down. In, Ga and Zn count as bonded to O within 2.65, 2.35 and 2.5 Å, and to H within 2.45, 2.2 and 2.25, and H to O within 1.3.", "film's_making": "The film is modelled by 8 cubic, periodic and stoichiometric cells of 162 atoms, with no surface and no hydrogen of their own. A learned potential cooled each from a melt, at 30 K/ps from 1,900 to 700 K, at no pressure. Most compositions were cooled more slowly, but those like this one then tend to crystallise. r²SCAN relaxed the cells to zero pressure, though a cube keeps a shear stress of about 1 GPa, and aged them: it put a vacancy (neutral, and +2) or a proton at each O, or a hydride beside each metal atom, relaxed, undid that and relaxed again, and kept any form that was over 0.04 eV lower with no O–O or metal–metal bond. A wider search can still find lower ones. A sputtered or ALD film isn't made so, and its structure may differ.", "known_errors": "An initial-state shift can have the wrong sign beside a defect: in our first 450 or so defects, r²SCAN's hole added 0.4 to 1.0 eV at a hydroxyl, and took 0.3 to 1.0 eV from a metal with trapped electrons, 0.2 ± 0.1 from a hydride's metal and 0.1 ± 0.2 from an O beside a vacancy. Beside a charged defect that was alone, with no free carriers, the shifts would be roughly 0.2 eV higher for each positive charge and lower for each negative one, which can be 100% of them, and that isn't added. The few drawn atoms leave the zero of the shifts with a hole unsure by about 0.04 eV, or 8% of a shift of 0.5 eV. In five defects' cells, a cutoff of 600 eV or four k-points moved r²SCAN's shifts by at most 0.01 eV, or 2% of their mean size. Between gases, such shifts were within about 5% of those of PySCF with all electrons, though each metal had only two or three gases. No larger cell was tried, and no second code has repeated a film.", "lab_check": "Against hydroxyls' measured O 1s shifts in eight crystalline hydroxides and oxyhydroxides, r²SCAN's were 14% (0.16 eV) off on average, mostly too small, which passes our bar of 25%. LAK's and HSE06's were 12% off. In amorphous InGaZnO₄, ZnGa₂O₄ and ZnAl₂O₄, seven separations of O 1s from a metal's line, less the same in that metal's own oxide, were 92% (0.23 eV) off in r²SCAN, which misses that bar, though the sources themselves scatter by 0.1 to 0.3 eV. The shifts of metal–metal bonds in GaSe and InSe had the right sign and were 33% too small, but are too few for a test. No shift at a vacancy or a hydride was checked.", "series": "XPS shifts: added H atoms in amorphous In–Ga–Zn oxide (In:Ga:Zn = 1:1:2)", "cell": {"name": "cell 4, site 107", "atoms_with_no_defect": "In18 Ga18 Zn36 O90", "side_Å": 12.73, "film's_density_g/cm³": 5.67}, "charge": "+1", "hydrogen_is": "a hydroxyl", "atoms_within_4_Å_of_the_defect_or_described_below,_by_their_numbers_in_this_cell,_xyz_in_Å": "H 162: 0.00 0.00 0.00; O 112: 0.53 0.42 -0.69; Zn 64: -2.50 -0.06 -0.01; O 88: -1.82 -1.86 0.19; Zn 43: 1.70 2.03 0.10; In 13: -0.38 0.37 -2.67; O 132: 1.31 -2.41 0.05; O 105: 0.05 0.93 2.59; O 92: -2.05 1.85 0.21; In 16: 2.29 -1.06 -1.27; Ga 23: -0.35 -2.81 0.71; Zn 62: -0.66 2.49 1.65; O 93: -2.49 -0.10 -2.07; O 144: 0.83 -1.39 -2.82; O 73: 3.14 0.83 -0.70; O 107: 0.40 3.39 0.30; O 86: 2.72 1.80 1.84; Ga 24: 1.84 0.93 3.20; O 115: -1.45 2.27 -2.80; In 11: -0.95 3.57 -1.27", "about_this_form": ["The film doesn't go back once this defect is undone, so its changes include a lasting rearrangement."], "atoms": [{"line": "O 1s of atom 112", "is": "a hydroxyl's O", "neighbours_(and_how_many_O_each_metal_has)": "Zn at 2.14 Å (5 O), In at 2.18 Å (6 O), In at 2.37 Å (6 O); H at 0.967 Å", "from_the_defect_Å": 0.97, "in_the_perfect_film": "Zn at 2.03 Å (4 O), Zn at 2.11 Å (4 O), In at 2.11 Å (6 O), In at 2.32 Å (6 O)", "moved_from_there_Å": 0.18, "initial-state_shift_in_r²SCAN_eV": 0.96, "of_which_the_change_from_the_perfect_film_eV": 1.12, "shift_with_the_hole_eV": {"r²SCAN": 1.51, "LAK": 1.67, "HSE06": 1.56}}, {"line": "In 3d of atom 13", "is": "the most changed metal within 4 Å", "neighbours": "O at 2.13, 2.17, 2.18, 2.19, 2.25 and 2.26 Å; nearest metal In at 2.99 Å", "from_the_defect_Å": 2.72, "in_the_perfect_film": "O at 2.11, 2.16, 2.18, 2.22, 2.22 and 2.27 Å; nearest metal In at 2.96 Å", "moved_from_there_Å": 0.14, "initial-state_shift_in_r²SCAN_eV": 0.18, "of_which_the_change_from_the_perfect_film_eV": 0.26, "shift_with_the_hole_eV": {"r²SCAN": 0.17, "LAK": 0.19, "HSE06": 0.2}}], "other_atoms_within_4_Å": {"columns": "the atom (and its neighbours), its distance from the defect in Å, its initial-state shift in r²SCAN, and the change in that from the perfect film, in eV", "rows": ["Zn 64 (4 O) 2.50 0.36 0.17", "O 88 (InGaZn) 2.61 -0.28 0.09", "Zn 43 (5 O, was 4 O) 2.65 0.01 0.00", "O 132 (InGaZn) 2.75 -0.17 0.05", "O 105 (InGaZn) 2.76 0.40 0.04", "O 92 (In2Zn2) 2.77 0.05 0.01", "In 16 (6 O) 2.82 0.06 0.03", "Ga 23 (4 O) 2.92 -0.28 0.08", "Zn 62 (4 O) 3.06 -0.21 -0.14", "O 93 (InGaZn2) 3.24 0.61 0.24", "O 144 (In3, was In3Zn) 3.25 0.22 -0.03", "O 73 (InGaZn2) 3.32 0.05 -0.03", "O 107 (InZn2) 3.42 -0.28 -0.08", "O 86 (GaZn3) 3.74 -0.06 0.11", "Ga 24 (4 O) 3.81 -0.28 0.03", "O 115 (In3Zn) 3.89 0.36 0.23", "In 11 (5 O) 3.90 0.04 0.15"]}, "initial-state_shifts_in_r²SCAN_of_the_cell's_89_O_other_than_a_hydroxyl's": {"mean_change_from_the_perfect_film_of_the_10_within_4_Å_eV": 0.06, "greatest_eV": {"here": 0.81, "at_the_same_sites_in_the_perfect_film": 0.8}, "number_over_+0.8_eV": {"here": 1, "at_the_same_sites_in_the_perfect_film": 0}}, "rough_addition_to_the_shifts_beside_the_defect_if_it_were_alone,_with_no_background_or_free_carriers,_as_a_point_charge_in_the_film's_calculated_static_permittivity_eV": 0.23, "mean_seconds_for_one_hole_on_16_vCPUs,_with_the_last_two_starting_from_r²SCAN's_orbitals": {"the start in PBEsol": 225, "r²SCAN": 372, "LAK": 552, "HSE06": 2542}, "run_times": ["r²SCAN ground state, with core levels and field gradients, in VASP, 2 runs (162 to 163 atoms): 636 to 904 s each on 16 vCPUs (AMD EPYC, Intel Xeon).", "single points with a core hole in r²SCAN, then LAK, then HSE06, in VASP, 2 runs (163 atoms): 3,050 to 4,336 s each on 16 vCPUs (AMD EPYC, Intel Xeon).", "LAK ground state, with core levels and field gradients, in VASP (163 atoms): 874 s on 16 vCPUs (AMD EPYC).", "HSE06 ground state, with core levels and field gradients, in VASP (163 atoms): 2,478 s on 16 vCPUs (Intel Xeon)."]}